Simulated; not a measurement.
{"formula": "Ag2S", "space_group": "P2_12_12_1", "property": "relaxed structure and formation energy", "method": {"name": "r²SCAN", "program": "dft", "known_error": "On compounds other than oxides and halides in our tests, it missed measured formation enthalpies by 0.06 eV per atom and volumes by 1.6% on average. Its competing phases and elements may have used one too. Put on one zero, their energies agreed within 0.13 meV per atom in nine of ten, but about one magnetic run in fifty ended in another state."}, "notes": ["A learned potential took the relaxation's first steps, and DFT finished it. No distortion of lower symmetry was looked for, except any that an order of spins or orbitals brings, so the crystal may be unstable against one.", "The hull is built from a list of measured and predicted phases of these elements, in the same method. Most of those were relaxed by a learned potential and then loosely by DFT, which in a few left the potential's cell as it was.", "In our tests the cohesive energies of 22 transition metals missed by 0.4 eV per atom on average, and a compound carries its elements' errors in proportion.", "A label such as Ag1 counts that element's sites, in the structure's order.", "The formation energy is relative to fcc Ag and orthorhombic S₈.", "A real form can lie above another if it is made at high pressure or temperature. DFT can also misrank two forms, as r²SCAN puts rutile above anatase, and hcp Co above bcc.", "r²SCAN puts Cu's and Ag's filled d levels too high, so such a compound's gap is typically 0.6 to 1.1 eV too narrow, and can close."], "caution": "Some of these results are doubtful; see the notes after them.", "structure": {"cell": {"a": 4.327, "b": 6.922, "c": 7.329}, "sites": [["Ag", "4a", 0.0104, 0.2264, 0.3576], ["Ag", "4a", 0.1538, 0.6115, 0.5451], ["S", "4a", 0.122, 0.9961, 0.6562]], "relaxed_in": "r²SCAN", "before_relaxation": {"source": "a calculated one from the Materials Project", "space_group": "P2_12_12_1", "cell": {"a": 4.333, "b": 6.933, "c": 7.297}, "sites": [["Ag", "4a", 0.0081, 0.226, 0.3577], ["Ag", "4a", 0.1543, 0.6118, 0.5437], ["S", "4a", 0.122, 0.9963, 0.657]]}}, "values": {"formation_energy_eV_per_atom": -0.104, "energy_above_hull_meV_per_atom": 21, "cohesive_energy_eV_per_atom": 3.0, "band_gap_eV": 0.0, "states_at_fermi_level_per_eV_per_atom": 0.017, "unenhanced_sommerfeld_coefficient_mJ_per_K2_per_mol_of_atoms": 0.04, "density_g_per_cm3": 7.5, "volume_Å3_per_atom": 18.29, "magnetic_order": "none", "dimensions_of_bonding": 3, "is_polar": false, "nearest_neighbours_Å": {"Ag–S": 2.55}, "neighbours": {"Ag1": "4 S (3 at 2.55 to 2.75 and 1 at 3.27 Å) and 6 Ag at 2.89 to 3.14 Å [1 more S at 3.47 Å]", "Ag2": "4 S at 2.61 to 2.83 Å and 6 Ag at 2.89 to 3.14 Å", "S": "8 Ag (7 at 2.55 to 2.83 and 1 at 3.27 Å)"}, "lowest_mixture_of_other_formulas": [{"formula": "Ag7S4", "space_group": "Pnma", "share_of_atoms": 0.917, "formation_energy_eV_per_atom": -0.086, "structure_is_by_analogy": true}, {"formula": "Ag", "share_of_atoms": 0.083}], "energy_above_that_mixture_meV_per_atom": -25}, "measured": ["Measured on Ag2S (monoclinic, P21/c): band gap 1.0 eV.", "Measured on Ag2S (α, P21/c): band gap 0.9 eV (bulk, approximate value).", "Measured on Ag2S (P21/c): cohesive energy 3.03 eV per atom (heats of formation).", "Measured on Ag2S (argentite/acanthite): density 7.3 g/cm³.", "Measured on Ag2S (phase not stated): density 7 g/cm³ (acanthite or argentite, not distinguished).", "Measured on Ag2S (acanthite, monoclinic, P21/c): density 7.317 g/cm³.", "Measured on Ag2S (α): formation enthalpy -31.8 kJ/mol, or -0.11 eV/atom (298 K).", "Measured on Ag2S (α): formation enthalpy -33 kJ/mol (298.15 K).", "Measured on Ag2S (α): formation enthalpy -32 kJ/mol (298 K).", "Measured on Ag2S (P21/c): volume 18.93 Å³/atom (diffraction).", "Measured on Ag2S (P21/c): volume 17.97 Å³/atom (diffraction)."], "notes_on_the_results": {"notes": ["The states at the Fermi level are averaged over about 0.1 eV. The mesh of k-points doesn't resolve so few, so they and the Sommerfeld coefficient are only rough.", "Through its 4 S, each Ag shares edges with 5 Ag, and corners with 18 Ag (Ag–S–Ag 65 to 152°).", "The crystal lies 21 meV per atom above another structure of this formula, one from the Materials Project in space group Cmcm. That structure has a formation energy of −0.125 eV per atom and 20.3 Å³ per atom, and is listed with 12 atoms in its primitive cell. On its own mesh of k-points, that structure's gap is 1.4 eV in r²SCAN.", "The relaxed crystal is itself among the listed phases, one from the Materials Project, and the Materials Project or the COD lists a sample in its space group.", "No lower state came from starting with parallel spins.", "It has no gap, as the valence and conduction bands overlap, by at least 0.03 eV."]}, "run_times": {"relaxation_and_ground_state": ["r²SCAN single point, 5 runs (12 atoms): from 16 s (54 k-points, spin-polarised) to 41 s (400 k-points) on 4 vCPUs, summing to 2.1 min.", "r²SCAN relaxation (12 atoms, 168 k-points, 6 steps): 16 s on 16 vCPUs (AMD EPYC).", "r²SCAN single point with band energies, 2 runs (12 atoms, 224 k-points): 24 s (bands at 198 k-points) and 39 s (bands at 569 k-points) on 16 vCPUs (AMD EPYC).", "r²SCAN single point with band energies, 2 runs (12 atoms, 224 k-points): 26 s (bands at 7 k-points) and 30 s (bands at 14 k-points) on 4 vCPUs.", "Together these used 33 vCPU-minutes."]}}